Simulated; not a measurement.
{"formula": "Ni8Ge2P", "space_group": "Immm", "property": "orbital make-up of the electronic states", "method": {"name": "r²SCAN, with Löwdin's projections of the states", "program": "our DFT code", "known_error": "In our tests on 61 crystals, our DFT code and VASP agreed within 0.05 eV on a centre and 1 point on a share nine times in ten, but another choice of orbitals often changes a share by 10 to 60% of itself, and typically moves a centre by 0.1 eV, or by 0.3 for an early metal's d and 0.7 for a metal's p."}, "notes": ["Our DFT code projects the states on free atoms' orbitals, made orthogonal by Löwdin's method, and our own script averages over energy, so counts and shares are approximate.", "A shell's centre is the mean energy of the middle 80% of its filled states, over all its element's atoms, and its marks are the means around their 10% and 90% points. Its count includes its share of the bonds, so a formally empty shell has one too.", "Energies are from the Fermi level, and states are counted down to −12 eV, or −17 for Ge 4s, Ge 4p and P 3p. A shell may have gaps between its marks, so its centre is a mean and needn't be a level. Weight in a distant band can pull a mark far out, and the centre too.", "Densities of states are of both spins, and are converged to about 5%, except beside narrow peaks and in dips. Those at the Fermi level are averaged over about 0.1 eV, so beside a steep edge they take in its tail.", "The rest of the states lies in shells that aren't named, such as most elements' outer s, or in no orbital, as between the atoms. Most metals' empty p shells aren't projected on, so their neighbours' counts and shares take in part of that weight."], "caution": "The crystal's structure or ground state is in some doubt; see the notes after the results.", "values": {"filled_shells": {"Ni 3d": {"electrons_per_atom": 8.9, "centre_eV": -2.08, "lower_mark_eV": -4.1, "upper_mark_eV": -0.7}, "Ge 4s": {"electrons_per_atom": 1.4, "centre_eV": -10.21, "lower_mark_eV": -11.5, "upper_mark_eV": -5.5}, "Ge 4p": {"electrons_per_atom": 3.2, "centre_eV": -4.79, "lower_mark_eV": -7.1, "upper_mark_eV": -2.0}, "P 3p": {"electrons_per_atom": 3.8, "centre_eV": -5.92, "lower_mark_eV": -7.4, "upper_mark_eV": -2.3}}, "states_at_the_fermi_level_per_eV_per_atom": 0.53, "mean_states_per_eV_per_atom_in_ranges_from_the_fermi_level": {"−1.5 to 0 eV": 1.66, "−0.3 to 0 eV": 0.61, "0 to 0.3 eV": 0.46, "0 to 1.5 eV": 0.4}, "shares_at_the_fermi_level_percent": {"Ni 3d": 78, "Ge 4p": 10, "P 3p": 4, "Ge 4s": 1, "the rest": 7}, "states_at_the_fermi_level_per_eV_per_atom_of_its_element": {"Ni 3d": 0.57, "Ge 4s": 0.028, "Ge 4p": 0.28, "P 3p": 0.26}}, "structure": {"cell": {"a": 3.991, "b": 5.107, "c": 12.155}, "sites": [["Ni", "4g", 0, 0.2445, 0], ["Ni", "4i", 0, 0, 0.186], ["Ni", "8l", 0, 0.2443, 0.3611], ["Ge", "4j", 0.5, 0, 0.3206], ["P", "2b", 0, 0.5, 0.5]], "relaxed_in": "r²SCAN", "starting_structure": "a calculated one from the Alexandria database"}, "ground_state": {"method": "r²SCAN", "program": "our DFT code", "energy_above_hull_meV_per_atom": 59, "magnetic_order": "none"}, "notes_on_the_results": {"notes": ["Within 1.5 eV of the Fermi level the density of states, per eV and atom and averaged over about 0.1 eV, is highest (2.56) at −1.05 eV. It stays above half of that from −2.73 to −0.48 eV, which reaches beyond those 1.5 eV. Within 1.5 eV of the Fermi level it is lowest (0.32) at the upper end of that range.", "The remaining notes are on the crystal's structure and ground state.", "The crystal's relaxation moved far from the starting structure.", "The crystal's relaxation began in space group C2/m with 11 atoms in the primitive cell, and ended within 0.03 Å of the higher symmetry of space group Immm."]}, "run_times": {"this_property": ["Our DFT code, r²SCAN single point with density of states (11 atoms, 648 k-points, 4,046-point k-mesh for the density of states): 62 s on 16 vCPUs (Intel Xeon)."]}}